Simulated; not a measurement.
{"material": "amorphous As₂₂Ge₂₁Se₅₁S₆", "family": "infrared chalcogenide glasses", "design": {"base": "Se", "second": "Ge", "second_percent": 21, "third": "As", "third_percent": 22, "fourth": "S", "fourth_percent": 6}, "nominal_atomic_percent": {"As": 22.0, "Ge": 21.0, "S": 6.0, "Se": 51.0}, "method": "A learned potential (a NEP) cooled 6 melts of about 100 atoms (starting temperature 1200 K) at 0.7 K/ps, under 0.3 GPa, and another, PET-MAD, annealed them. r²SCAN+rVV10 then relaxed each glass's atoms and volume at 0 K. The melts were cooled under a load, which was chosen to bring six trial glasses near their measured densities. So fast a quench leaves more disorder than a real glass has, and the composition may really crystallise or unmix. VASP then calculated the cells in r²SCAN+rVV10 at one k-point, without spin. A cell counts as relaxed if no force is over 0.15 eV/Å. A learned potential proposes how the ions follow a strain or a field, and directions in which it slides are pinned. That can leave one cell's modulus a fifth too high. The moduli are Voigt's averages, an upper bound. Neighbours are counted within 0.4 Å of the sum of their covalent radii but not across four-membered rings, and their means are over the atoms. The mean bond length averages each kind of bond's median. The formation energy is from the elements' crystals and molecules, whose runs had their own cutoff and k-meshes, with no correction. The electrons' responses are plain r²SCAN's. The spectrum is of independent electrons on a finer mesh, with the empty bands raised by HSE06's shift. Tauc's line is fitted where α is 100,000 to 400,000 per cm. The index is at 1550 nm, from that spectrum alone. The index leaves out the defects' absorption, below the Tauc gap or under 0.25 eV in r²SCAN. A nearly gapless cell's index can be a fifth from the others'.", "check_against_measurements": {"summary": "Against measurements on chalcogenide films and glasses, this method's mean error, and its root-mean-square error in a change, were: density 3% low and 4% (32 cases, and 1 with no value); Young's modulus 14% low and 20% (32 cases); index 7% high and 11% (18 cases); dielectric constant κ 4% high and 24% (8 cases, and 2 with no value); Tauc gap 22% low and 29% (27 cases). Over amorphous materials of all sorts, they were 1% high and 2% for 50 bond lengths, and 1% high and 13% for 53 coordination numbers. Between like materials the Tauc gap did no better than predicting no change. There were too few cases to judge dielectric constant κ. No formation energy or thermal conductivity was compared.", "properties": {"density": {"bar": "met", "least_change_taken_as_resolved": "10%"}, "Young's modulus": {"bar": "missed, with an error in a change of 20%, against a bar of 13% and 44% for predicting no change", "least_change_taken_as_resolved": "22%"}, "refractive index": {"bar": "missed, with an error in a change of 11%, against a bar of 3.5% and 22% for predicting no change", "least_change_taken_as_resolved": "13%"}, "mean bond length": {"bar": "missed, with an error in a change of 2.7% among films, against a bar of 2% and 22% for predicting no change", "least_change_taken_as_resolved": "4%"}, "mean coordination number": {"bar": "missed, with an error in a change of 13% (15% among films), against a bar of 10% and 69% for predicting no change", "least_change_taken_as_resolved": "17%"}}, "failed": {"Tauc gap, between like materials": "an error in a change of 29%, against a bar of 9% and 24% for predicting no change"}}, "remarks": ["Tauc's line is fitted to the cells' mean r²SCAN spectrum of independent electrons, raised by that much, where α is 100,000 to 400,000 cm⁻¹."], "density_g_per_cm3": {"mean": 4.24, "standard_error": 0.035, "cells": 6}, "youngs_modulus_gpa": {"mean": 17.712, "standard_error": 1.033, "cells": 6}, "refractive_index": {"mean": 2.703, "standard_error": 0.033, "cells": 4}, "static_dielectric_constant": {"mean": 11.813, "standard_error": 0.88, "cells": 4}, "tauc_gap_ev": {"mean": 1.596, "standard_error": 0.039, "cells": 4}, "mean_coordination": {"mean": 2.647, "standard_error": 0.007, "cells": 6}, "mean_bond_length_angstrom": {"mean": 2.399, "standard_error": 0.002, "cells": 6}, "formation_energy_ev_per_atom": {"mean": -0.126, "standard_error": 0.003, "cells": 6}, "reuss_lower_bound_on_youngs_modulus_gpa": 13.735, "neighbours": {"As": {"As": {"number": 0.833, "median_distance_angstrom": 2.514}, "Ge": {"number": 0.295, "median_distance_angstrom": 2.491}, "S": {"number": 0.098, "median_distance_angstrom": 2.281}, "Se": {"number": 1.795, "median_distance_angstrom": 2.421}}, "Ge": {"As": {"number": 0.31, "median_distance_angstrom": 2.491}, "Ge": {"number": 0.048, "median_distance_angstrom": 2.559}, "S": {"number": 0.468, "median_distance_angstrom": 2.246}, "Se": {"number": 3.063, "median_distance_angstrom": 2.385}}, "S": {"As": {"number": 0.361, "median_distance_angstrom": 2.281}, "Ge": {"number": 1.639, "median_distance_angstrom": 2.246}}, "Se": {"As": {"number": 0.775, "median_distance_angstrom": 2.421}, "Ge": {"number": 1.261, "median_distance_angstrom": 2.385}}}, "spectrum": {"note": "Near and below the gap it includes the defect states that so fast a quench leaves.", "photon_energy_ev": [0.6, 1.1, 1.6, 2.1, 2.6, 3.1, 3.6, 4.1, 4.6], "epsilon_2": [0.0, 0.0, 0.499, 1.672, 3.812, 5.898, 7.311, 7.687, 8.376]}, "notes_on_the_results": {"remarks": ["HSE06's highest filled and lowest empty levels at Γ, which may be a defect's, lie 1.43, 1.35, 1.52, 1.33 eV apart in the cells. It puts the six levels on each side of the gap 0.51 eV further apart, on average, than r²SCAN does.", "The cells' own indices are 2.625, 2.752, 2.765, 2.668, and those cells' mean density is 4.225 g/cm³."]}, "run_times": ["melt and quench on a learned NEP in LAMMPS, and an anneal on PET-MAD-S 1.6, 6 runs (100 atoms): 971 to 1,393 s each on 4 vCPUs (AMD EPYC).", "r²SCAN+rVV10 relaxation in VASP, 6 runs (100 atoms): 366 to 2,819 s each on 16 vCPUs (AMD EPYC, Intel Xeon).", "r²SCAN response to a field in VASP, 4 runs (100 atoms): 2,347 to 2,617 s each on 16 vCPUs (AMD EPYC, Intel Xeon).", "r²SCAN+rVV10 force constants in VASP, 4 runs (100 atoms): 588 to 1,333 s each on 16 vCPUs (AMD EPYC).", "r²SCAN+rVV10 elastic constants in VASP, 6 runs (100 atoms): 796 to 1,674 s each on 16 vCPUs (AMD EPYC).", "HSE06 levels in VASP, 4 runs (100 atoms): 216 to 333 s each on 16 vCPUs (AMD EPYC).", "r²SCAN optical spectrum in VASP, 4 runs (100 atoms): 454 to 892 s each on 16 vCPUs (AMD EPYC, Intel Xeon)."]}